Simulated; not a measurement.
{"formula": "Sc2ZrPd3", "space_group": "Cmmm", "property": "optical response and colour of a metal", "method": {"name": "r²SCAN", "program": "dft", "known_error": "In our tests on 21 metals, its reflectance near 633 nm missed the measured one by 4 percentage points in the median, but by 19 to 28 in copper, TiN and AuAl₂, and in an earlier test by 38 in VN."}, "notes": ["The spectrum is that of independent particles, without local fields or spin–orbit coupling. The free electrons' damping isn't calculated, but taken as 0.1 eV. The transitions between bands are smeared by 0.1 eV, and their lifetimes, which would smooth peaks and dips, are left out.", "A reflectance is a flat surface's at normal incidence, and the colour is that of its mirror reflection in daylight. They and ε are means over polarisations. The film is free-standing and has that mean ε, and the sunlight is AM1.5G. The sphere is far smaller than the wavelength, and a value for a range is a mean over photon energy. The dip is the lowest clear local minimum from 390 to 750 nm, and its place is only rough.", "The lowest plasmon is taken as the first energy at which ε₁ rises through zero with an ε₂ under 2, or under 5 if that zero is sharp. The strongest peak of energy loss can lie far higher. Over 8 eV ε₁ often grazes zero, so the plasmon can be many eV wide, and another zero could have counted. Its energy hasn't been tested against measurement."], "structure": {"cell": {"a": 4.702, "b": 14.167, "c": 3.27}, "sites": [["Sc", "4i", 0, 0.3318, 0], ["Zr", "2a", 0, 0, 0], ["Pd", "2c", 0.5, 0, 0.5], ["Pd", "4j", 0, 0.1662, 0.5]], "relaxed_in": "r²SCAN", "starting_structure": "a calculated one from the Alexandria database"}, "values": {"unscreened_plasma_energy_of_free_electrons_eV": 5.61, "least_unscreened_plasma_energy_over_polarisations_eV": 5.03, "polarisation_of_plasmon_and_onset": "along c", "lowest_plasmon_eV": 11.12, "interband_onset_eV": null, "reflectance_percent": {"450 nm": 23, "550 nm": 45, "633 nm": 62, "650 nm": 63}, "permittivity_at_633_nm": {"ε1": -6.5, "ε2": 7.0}, "dip_in_reflectance": {"wavelength_nm": 430, "reflectance_percent": 23}, "interband_ε2": {"0.5 eV": 51, "0.75 eV": 20, "1 eV": 14, "1.25 eV": 15, "1.5 eV": 11, "2 eV": 6.3, "3 eV": 4.9, "5 eV": 14}, "plasmonic_quality_−ε1/ε2_at_633_nm": 0.92, "colour_CIELAB": {"L*": 73, "a*": 11, "b*": 30, "C*": 31}, "sunlight_absorbed_by_an_opaque_piece_percent": 38, "daylight_through_a_10_nm_film_percent": 58, "width_of_hyperbolic_range_eV": 0.0, "absorption_of_a_small_sphere_in_water_um2_per_um3": {"400 to 700 nm": 29, "700 to 1350 nm": 6.0}, "mean_interband_ε2_from_800_to_2500_nm": 19}, "ground_state": {"method": "r²SCAN", "program": "dft", "energy_above_hull_meV_per_atom": 39, "magnetic_order": "none"}, "notes_on_the_results": {"notes": ["The free electrons' plasma energy is 5.61 eV (5.8 along a, 5.0 along b and 6.0 along c). The plasmon is given for light polarised along c, where the crystal conducts best. That polarisation's ε₁ first rises through zero at 2.49 eV, but with an ε₂ of 4.8 that is too damped to count as a plasmon. With such a loss a zero counts only if its width is under a fifth of its energy, and this one's width is 0.84 eV. The lowest zero that is sharp, or has little loss, is the plasmon at 11.12 eV.", "Up to 8 eV, the mean ε₂ of the transitions between bands has a local peak of 16 at 4.7 eV. For light polarised along c, the ε₂ of the transitions between bands is already over 1 at 0.3 eV, the lowest energy that is looked at, so no onset is given. A clear window, in which it stays under 1 just above the plasmon, is looked for only where the plasmon lies under 5 eV.", "Between 0.5 and 5 eV, a small sphere of it in water absorbs with its most prominent peak at 2.23 eV, where its cross-section for each volume is 49 μm² per μm³ and ε is −2.6 + 4.2i for the polarisation that absorbs most. The sphere's plasmon needs ε₁ near −3.5 and a small ε₂.", "From 4.70 eV to 4.85 eV, ε₁ is negative for one polarisation and positive for another, and that is the widest of several such stretches. But to count as hyperbolic it has to be larger in size than ε₂ in both, and no such range is 0.05 eV wide. Within that stretch it comes nearest at 4.80 eV, where ε is 0.59 + 16i along a, 1.0 + 16i along b and −0.75 + 14i along c."]}, "run_times": {"this_property": ["r²SCAN single point with independent-particle optics (6 atoms, 486 k-points, 111 bands, k·p interpolation between the k-points): 1.8 min on 4 vCPUs (AMD EPYC)."]}}